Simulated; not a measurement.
{"formula": "La2Au2Zn", "space_group": "C2/m", "property": "Mössbauer parameters", "of": {"nucleus": "197Au"}, "method": {"name": "r²SCAN", "program": "dft", "known_error": "Those of linear gold(I) were 11 to 38% too small, and those of square-planar gold(III) up to 1.9 mm/s off, most of all where the measured one is near zero."}, "notes": ["Spin–orbit coupling is left out, which can move the gradients at and beside Au. In our tests it moved some heavy elements' by next to nothing, and Bi's in Bi₂Se₃ by over half.", "The line was fitted to shifts from −1.47 to +2.45 mm/s, so one outside that range may be further off."], "values": {"sites": {"Au1": {"isomer_shift_mm_per_s": null, "quadrupole_splitting_mm_per_s": 2.33, "Vzz_1e21_V_per_m2": 21.5, "asymmetry": 0.38, "Vzz_axis": "along c"}, "Au2": {"isomer_shift_mm_per_s": null, "quadrupole_splitting_mm_per_s": -1.97, "Vzz_1e21_V_per_m2": -18.5, "asymmetry": 0.06, "Vzz_axis": "at 23° to its shortest bond (to Zn)"}}}, "structure": {"cell": {"a": 11.028, "b": 4.511, "c": 11.294, "beta": 117.26}, "sites": [["La", "4i", 0.0194, 0, 0.3456], ["La", "4i", 0.1884, 0, 0.1115], ["Au", "4i", 0.3508, 0, 0.4279], ["Au", "4i", 0.4767, 0, 0.1196], ["Zn", "4i", 0.278, 0, 0.653]], "relaxed_in": "r²SCAN", "starting_structure": "a calculated one from the Alexandria database"}, "ground_state": {"method": "r²SCAN", "program": "dft", "energy_above_hull_meV_per_atom": 40, "magnetic_order": "none"}, "notes_on_the_results": {"notes": ["The parameters are for atoms at rest. Velocities are for the γ ray of 77.3 keV. The splitting has the sign of eQVzz, for the ground level's tabulated quadrupole moment Q of +547 mb (Stone, IAEA, INDC(NDS)-0833, 2021). A site's number counts its element's sites in the structure's order.", "At Au1 the isomer shift comes out as +5.56 mm/s.", "At Au2 the isomer shift comes out as +6.41 mm/s.", "By Löwdin's projections in the DFT code, Au1's d orbitals hold 9.62 electrons, and dxy + dx²−y² − (dxz + dyz)/2 − dz² is 0.00, with z along the axis of Vzz; Au2's d orbitals hold 9.59 electrons, and dxy + dx²−y² − (dxz + dyz)/2 − dz² is −0.01, with z along the axis of Vzz. These counts move charge from anions to cations, so they compare only between sites with like neighbours, and to about 0.03 electron. A positive imbalance makes Vzz more positive, but uneven p orbitals, which aren't counted, often outweigh it.", "The isomer shift is against a source in Pt, from the density at the nucleus by a straight line that is fitted to the measured shifts of 12 sites. It misses those by nearly a fifth of their range, so the shift isn't given as a value."]}, "run_times": {"this_property": ["r²SCAN single point with electric field gradients (10 atoms, 1,620 k-points): 2.1 min on 16 vCPUs (Intel Xeon).", "r²SCAN single point with electric field gradients on a coarser k-mesh as a check (10 atoms, 960 k-points): 71 s on 16 vCPUs (Intel Xeon).", "r²SCAN single point (10 atoms, 450 k-points): 23 s on 16 vCPUs (AMD EPYC).", "Together these used 59 vCPU-minutes."]}}